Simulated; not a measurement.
{"series": "Capture at the levels of S_C–C_i in 4H-SiC", "what_changes": "the charge", "about": "These values are gathered from the members' own records, and the series may have further members that aren't given here. A pair of members is compared in the methods that have both. The methods disagree on it if two put it in opposite orders, each by more than any stated margin, and it's otherwise too close to tell if one is within that margin. Signs are counted likewise. A percentage is null where the mean size is within the margin. Agreement between methods doesn't show that they're right.", "quantities": [{"quantity": "the level above the valence band, in eV", "methods_and_checks": ["DFT, in supercells of 120 to 224 sites, with the screened hybrid HSE06, r²SCAN with 1/ε∞ of exact exchange (DD-r²SCAN), the middle-range hybrid HISS and plain r²SCAN. Each has its own band edges and its own curves, along the line between the two charges' minima. A small v is a vacancy. HSE06's levels passed their lab check, missing 55 measured ones, mostly in Si, Ge and GaN, by 0.13 eV on average (10% of the gap), while HISS's and r²SCAN's failed it. HSE06's differences within a host missed by 0.14 eV, nearly their own mean size, its only three in oxides were about 0.4 eV too shallow, and no gate oxide or silicon nitride was checked."], "members": [{"member": "(+3/+2)", "note": "It lies on the quasi-cubic site of C. Its own record has further notes. At the charge +3 the two parts aren't bonded to each other, but lie on opposite sides of one Si. At the charge +2 the two parts aren't bonded to each other, but lie on opposite sides of one Si. It's outside the gap in r²SCAN.", "HSE06": 0.18, "DD-r²SCAN": 0.35, "HISS": 0.39, "r²SCAN": -0.1}, {"member": "(+2/+1)", "note": "It lies on the quasi-cubic site of C. Its own record has further notes. At the charge +2 the two parts aren't bonded to each other, but lie on opposite sides of one Si. At the charge +1 the two parts aren't bonded to each other, but lie on opposite sides of one Si.", "HSE06": 1.47, "DD-r²SCAN": 1.51, "HISS": 1.66, "r²SCAN": 1.06}, {"member": "(+1/0)", "note": "It lies on the quasi-cubic site of C. Its own record has further notes. At the charge +1 the two parts aren't bonded to each other, but lie on opposite sides of one Si. At the charge 0 the two parts aren't bonded to each other, but lie on opposite sides of one Si.", "HSE06": 1.94, "DD-r²SCAN": 2.11, "HISS": 2.31, "r²SCAN": 1.55}], "agreement": {"margin": 0.03, "all methods": {"on_each_pair's_order": {"agree": 3, "disagree": 0}}, "DD-r²SCAN against HSE06": {"on_each_member's_sign": {"agree": 3, "disagree": 0}, "on_each_pair's_order": {"agree": 3, "disagree": 0}, "mean_difference": 0.127, "mean_absolute_difference_as_percent_of_the_mean_size": 10.6, "mean_absolute_difference_in_changes_between_members_as_percent_of_their_mean_size": 7.4}, "HISS against HSE06": {"on_each_member's_sign": {"agree": 3, "disagree": 0}, "on_each_pair's_order": {"agree": 3, "disagree": 0}, "mean_difference": 0.257, "mean_absolute_difference_as_percent_of_the_mean_size": 21.4, "mean_absolute_difference_in_changes_between_members_as_percent_of_their_mean_size": 10.2}, "r²SCAN against HSE06": {"on_each_pair's_order": {"agree": 3, "disagree": 0}, "mean_difference": -0.36, "mean_absolute_difference_as_percent_of_the_mean_size": 30.1, "mean_absolute_difference_in_changes_between_members_as_percent_of_their_mean_size": 7.4}}}, {"quantity": "the mean of the two charges' relaxation energies, in eV", "methods_and_checks": ["DFT, in supercells of 120 to 224 sites, with the screened hybrid HSE06, r²SCAN with 1/ε∞ of exact exchange (DD-r²SCAN), the middle-range hybrid HISS and plain r²SCAN. Each has its own band edges and its own curves, along the line between the two charges' minima. A small v is a vacancy. These missed their lab check: 20 in HSE06, mostly in GaN, were too large by 0.17 eV on average (53% of their mean), as an offset and not a factor, though changes within a host were good to 28%."], "members": [{"member": "(+3/+2)", "note": "It lies on the quasi-cubic site of C. Its own record has further notes. At the charge +3 the two parts aren't bonded to each other, but lie on opposite sides of one Si. At the charge +2 the two parts aren't bonded to each other, but lie on opposite sides of one Si.", "DD-r²SCAN": 0.64, "HISS": 0.73, "r²SCAN": 0.55}, {"member": "(+2/+1)", "note": "It lies on the quasi-cubic site of C. Its own record has further notes. At the charge +2 the two parts aren't bonded to each other, but lie on opposite sides of one Si. At the charge +1 the two parts aren't bonded to each other, but lie on opposite sides of one Si.", "HSE06": 0.45, "DD-r²SCAN": 0.46, "HISS": 0.51, "r²SCAN": 0.41}, {"member": "(+1/0)", "note": "It lies on the quasi-cubic site of C. Its own record has further notes. At the charge +1 the two parts aren't bonded to each other, but lie on opposite sides of one Si. At the charge 0 the two parts aren't bonded to each other, but lie on opposite sides of one Si.", "HSE06": 0.43, "DD-r²SCAN": 0.46, "HISS": 0.5, "r²SCAN": 0.41}]}, {"quantity": "the classical barrier to capturing an electron, in eV, where the level is in the gap and the curves give one under 2.5", "methods_and_checks": ["DFT, in supercells of 120 to 224 sites, with the screened hybrid HSE06, r²SCAN with 1/ε∞ of exact exchange (DD-r²SCAN), the middle-range hybrid HISS and plain r²SCAN. Each has its own band edges and its own curves, along the line between the two charges' minima. A small v is a vacancy. These missed their lab check: half of 16 in HSE06 were 0.12 to 2.3 eV where the measured activation energy is under 0.09, so a high one doesn't show that the real capture is slow."], "members": [{"member": "(+3/+2)", "note": "It lies on the quasi-cubic site of C. Its own record has further notes. At the charge +3 the two parts aren't bonded to each other, but lie on opposite sides of one Si. At the charge +2 the two parts aren't bonded to each other, but lie on opposite sides of one Si. HSE06's is over 2.5."}, {"member": "(+2/+1)", "note": "It lies on the quasi-cubic site of C. Its own record has further notes. At the charge +2 the two parts aren't bonded to each other, but lie on opposite sides of one Si. At the charge +1 the two parts aren't bonded to each other, but lie on opposite sides of one Si. HSE06's, DD-r²SCAN's, HISS's and r²SCAN's rest on an extended curve."}, {"member": "(+1/0)", "note": "It lies on the quasi-cubic site of C. Its own record has further notes. At the charge +1 the two parts aren't bonded to each other, but lie on opposite sides of one Si. At the charge 0 the two parts aren't bonded to each other, but lie on opposite sides of one Si."}]}, {"quantity": "the classical barrier to capturing a hole, in eV, where the level is in the gap and the curves give one under 2.5", "methods_and_checks": ["DFT, in supercells of 120 to 224 sites, with the screened hybrid HSE06, r²SCAN with 1/ε∞ of exact exchange (DD-r²SCAN), the middle-range hybrid HISS and plain r²SCAN. Each has its own band edges and its own curves, along the line between the two charges' minima. A small v is a vacancy. These missed their lab check: half of 16 in HSE06 were 0.12 to 2.3 eV where the measured activation energy is under 0.09, so a high one doesn't show that the real capture is slow."], "members": [{"member": "(+3/+2)", "note": "It lies on the quasi-cubic site of C. Its own record has further notes. At the charge +3 the two parts aren't bonded to each other, but lie on opposite sides of one Si. At the charge +2 the two parts aren't bonded to each other, but lie on opposite sides of one Si.", "HSE06": 0.07, "DD-r²SCAN": 0.03, "HISS": 0.03}, {"member": "(+2/+1)", "note": "It lies on the quasi-cubic site of C. Its own record has further notes. At the charge +2 the two parts aren't bonded to each other, but lie on opposite sides of one Si. At the charge +1 the two parts aren't bonded to each other, but lie on opposite sides of one Si."}, {"member": "(+1/0)", "note": "It lies on the quasi-cubic site of C. Its own record has further notes. At the charge +1 the two parts aren't bonded to each other, but lie on opposite sides of one Si. At the charge 0 the two parts aren't bonded to each other, but lie on opposite sides of one Si. HSE06's, DD-r²SCAN's, HISS's and r²SCAN's rest on an extended curve."}]}]}